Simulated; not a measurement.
{"formula": "K3Os(SO2)(CN)4·H2O", "space_group": "P-1", "property": "Bader charges", "method": {"name": "r²SCAN+rVV10, with Bader's analysis of the density", "program": "our DFT code", "known_error": "In our tests on over 100 crystals, our DFT code's and VASP's mean charges of an element differed by 0.01 e in the median, and by about 0.3 e at most, in perchlorates, where our DFT code's match a calculation with all the electrons."}, "notes": ["Sites are numbered by element in the order of the structure's list, and are given only where an element's atoms differ by 0.05 e or more.", "A Bader charge is not an oxidation state: in a salt it's usually smaller, and in an alloy it also counts how the atoms share the space.", "Our own script averages the atoms' charges, and gives any maximum of the density on a bond between two like atoms of a non-metal or metalloid to those atoms.", "The values leave out spin–orbit coupling.", "The remaining notes are on the crystal's structure and ground state.", "The gap in r²SCAN+rVV10 is typically 20 to 30% too narrow, by our tests."], "structure": {"cell": {"a": 7.863, "b": 8.732, "c": 8.913, "alpha": 84.56, "beta": 64.25, "gamma": 82.69}, "sites": [["K", "2i", -0.0001, 0.2478, 0.0831], ["K", "2i", 0.2213, 0.3813, 0.5702], ["K", "2i", 0.239, 0.8551, 0.4392], ["Os", "2i", 0.4932, 0.3411, 0.0587], ["C", "2i", 0.2888, 0.2208, 0.2342], ["C", "2i", 0.3195, 0.8476, 0.0013], ["C", "2i", 0.4159, 0.6301, 0.7637], ["C", "2i", 0.4146, 0.2834, 0.885], ["O", "2i", 0.081, 0.5349, 0.1237], ["O", "2i", 0.1706, 0.0439, 0.6894], ["O", "2i", 0.1898, 0.5912, 0.3275], ["N", "2i", 0.1576, 0.1656, 0.3378], ["N", "2i", 0.1956, 0.9459, 0.0443], ["N", "2i", 0.3602, 0.6337, 0.6611], ["N", "2i", 0.3749, 0.237, 0.7868], ["H", "2i", 0.0424, 0.0517, 0.7794], ["H", "2i", 0.2488, 0.0811, 0.7355], ["S", "2i", 0.2511, 0.5435, 0.1542]], "relaxed_in": "r²SCAN+rVV10", "starting_structure": "a measured one from the Crystallography Open Database"}, "values": {"mean_charges_e": {"K": 0.88, "Os": 1.04, "C": 0.79, "O": -1.33, "N": -1.49, "H": 0.61, "S": 1.86}, "charges_of_unlike_sites_e": {"O1": -1.37, "O2": -1.26, "O3": -1.37}, "mean_basin_volumes_Å3": {"K": 19.8, "Os": 13.8, "C": 10.2, "O": 18.4, "N": 21.1, "H": 2.0, "S": 9.4}}, "ground_state": {"method": "r²SCAN+rVV10", "program": "our DFT code", "energy_above_hull_meV_per_atom": 159, "magnetic_order": "none"}, "notes_on_the_results": {"notes": ["The basins leave out 2% of the cell, where the density is under 0.001 electrons per bohr³."]}, "run_times": {"this_property": ["Our DFT code, r²SCAN+rVV10 single point with Bader charges (36 atoms, 80 k-points): 55 s on 16 vCPUs (AMD EPYC)."]}}